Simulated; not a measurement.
{"formula": "Hf2Zn3", "space_group": "Cmcm", "property": "electric field gradients and quadrupole couplings", "method": {"name": "r²SCAN", "program": "dft", "known_error": "In our tests on 74 crystals, 83 quadrupole couplings of various elements lay typically 10% from the measured ones, and within 25% four times in five, though small ones can be far off."}, "notes": ["The gradients are for atoms at rest. Vzz is the tensor's principal value of largest size. A coupling is the size of eQVzz/h, for the isotope's tabulated quadrupole moment Q (Stone, IAEA, INDC(NDS)-0833, 2021). A site's number counts its element's sites in the structure's order.", "Spin–orbit coupling is left out, which can move the gradients at and beside Hf. In our tests it moved some heavy elements' by next to nothing, and Bi's in Bi₂Se₃ by over half."], "caution": "Some of these results are doubtful; see the notes after them.", "values": {"sites": {"Hf1": {"Vzz_1e21_V_per_m2": -28.4, "asymmetry": 0.14, "isotope": "177Hf", "quadrupole_coupling_size_MHz": 2313, "highest_NQR_line_MHz": 495}, "Hf2": {"Vzz_1e21_V_per_m2": -23.8, "asymmetry": 0.21, "isotope": "177Hf", "quadrupole_coupling_size_MHz": 1937, "highest_NQR_line_MHz": 413}, "Zn1": {"Vzz_1e21_V_per_m2": 4.72, "asymmetry": 0.16, "Vzz_axis": "along a", "isotope": "67Zn", "quadrupole_coupling_size_MHz": 13.9, "highest_NQR_line_MHz": 4.16}, "Zn2": {"Vzz_1e21_V_per_m2": 5.94, "asymmetry": 0.06, "Vzz_axis": "along a", "isotope": "67Zn", "quadrupole_coupling_size_MHz": 17.5, "highest_NQR_line_MHz": 5.25}, "Zn3": {"Vzz_1e21_V_per_m2": 7.24, "asymmetry": 0.09, "Vzz_axis": "along a", "isotope": "67Zn", "quadrupole_coupling_size_MHz": 21.4, "highest_NQR_line_MHz": 6.4}}}, "structure": {"cell": {"a": 3.201, "b": 25.598, "c": 4.194}, "sites": [["Hf", "4c", 0, 0.0732, 0.25], ["Hf", "4c", 0, 0.7845, 0.25], ["Zn", "4c", 0, 0.3804, 0.25], ["Zn", "4c", 0, 0.4762, 0.25], ["Zn", "4c", 0, 0.6722, 0.25]], "relaxed_in": "r²SCAN", "starting_structure": "a calculated one from the Alexandria database"}, "ground_state": {"method": "r²SCAN", "program": "dft", "energy_above_hull_meV_per_atom": 22, "magnetic_order": "none"}, "notes_on_the_results": {"notes": ["At Hf1 and Hf2, a coarser mesh of k-points may change the gradient by up to a quarter, or by 0.04 × 10²¹ V/m² where it is small."]}, "run_times": {"this_property": ["r²SCAN single point with electric field gradients, 2 runs (10 atoms): 20 s (1,280 k-points) and 35 s (2,500 k-points) on 16 vCPUs (AMD EPYC)."]}}